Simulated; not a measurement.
{"formula": "BaZr2F10", "space_group": "C2/c", "property": "point defect", "of": {"defect": "Ta on Zr's site"}, "method": {"name": "r²SCAN supercell at one k-point, searched from several starting structures in PBEsol, relaxed in VASP, given its energies by single points in our DFT code, corrected for its size, and set against HSE06's band edges", "program": "VASP 6.6.1 for the supercells' structures, with our DFT code for their energies, our DFT code for the band edges and the permittivity, our DFT code for the search for higher spins, and pydefect 0.10.1 for the correction", "known_error": "Twenty donors' levels were 0.15 eV from measured ones on average, but the seven deeper than 0.1 eV were 0.4 off and the worst 1.4; formation energies were 0.5 eV off for Schottky and Frenkel pairs, nearly all in halides, and a like calculation of neutral oxygen vacancies was 0.8 eV off. All those tests but the oxygen vacancies' had VASP's energies for the supercells, and not our DFT code's. For those energies the cells weren't relaxed again in our DFT code, which would usually change the energies only slightly. A capture's relaxation and emission peak are more sensitive to that."}, "notes": ["Charges from +1 to −1 were calculated, in a supercell of 78 atoms whose images lie 11.5 Å apart. There, at one mean-value k-point, away from Γ, VASP relaxed eleven defect structures with PBEsol, and then, with r²SCAN, the best at each charge that the defect held. A relaxation stops, often at its first step in the second functional, once it is predicted to gain under 4 meV more in the first or 8 meV in the second, and that gain is counted. One that runs out of steps may have up to 50 meV left. The size correction (after Kumagai and Oba) uses a static permittivity of 7.5 to 8.8 by axis.", "Where Ta has a partly filled d or f shell, its levels are less sure, since r²SCAN misplaces such a shell.", "Spin–orbit coupling is left out, though it is strong in the 5d shell of Ta, so any level or spin that involves that shell is less sure.", "The remaining notes are on the crystal's structure and ground state.", "The gap of a halide in r²SCAN is typically 25 to 35% too narrow, by our tests."], "caution": "Some of these results are doubtful; see the notes after them.", "structure": {"cell": {"a": 6.074, "b": 15.644, "c": 8.779, "beta": 106.65}, "sites": [["Ba", "4e", 0, 0.0699, 0.25], ["Zr", "8f", 0.1874, 0.3447, 0.0972], ["F", "4e", 0, 0.2988, 0.25], ["F", "4e", 0, 0.7987, 0.25], ["F", "8f", 0.1121, 0.3602, 0.5636], ["F", "8f", 0.1487, 0.2068, 0.0701], ["F", "8f", 0.194, 0.0552, 1.0001], ["F", "8f", 0.2412, 0.4328, 0.2663]], "relaxed_in": "r²SCAN", "starting_structure": "a measured one from the Crystallography Open Database"}, "values": {"host_band_gap_eV": 8.29, "stable_charges": [1, 0, -1], "transition_levels": [{"charges": "+1/0", "above_valence_band_eV": 6.48, "below_conduction_band_eV": 1.81}, {"charges": "0/-1", "above_valence_band_eV": 7.95, "below_conduction_band_eV": 0.34}], "formation_energy_with_fermi_level_at_valence_band_top_eV": {"+1": -5.56, "0": 0.92, "-1": 8.88}, "formation_energy_with_fermi_level_in_mid_gap_eV": -1.41, "growth_for_these_energies": {"favours_the_defect": "most", "chemical_potentials_from_elements_at_0_K_eV": {"Ta": 0.0, "Zr": -3.03}, "in_equilibrium_with": ["the phases into which the crystal would decompose, in its place", "elemental Ta", "solid ZrF₄ from the Materials Project", "solid BaZrF₆ from the Materials Project", "solid BaTaF₇ from the Materials Project"]}, "unpaired_electrons": {"+1": 0, "0": 1, "-1": 2}, "capture_of_a_carrier": {"charge_before": 0, "captures": "hole", "zero_phonon_line_eV": 6.48, "relaxation_energy_eV": 1.52, "mean_phonon_energy_meV": 66, "huang_rhys_factor": 23.0, "classical_barrier_to_nonradiative_capture_eV": 4.06, "emission_peak_if_radiative_eV": 4.97, "emission_width_at_300_K_eV": 0.81}}, "ground_state": {"method": "r²SCAN", "program": "our DFT code", "energy_above_hull_meV_per_atom": 14, "magnetic_order": "none"}, "notes_on_the_results": {"notes": ["Aligned by the mean electrostatic potential, HSE06's valence-band top lies 1.04 eV below r²SCAN's, and its conduction-band bottom 0.49 eV above r²SCAN's, whose gap is 6.77 eV with the supercell's settings. Unless it is said below, a deep level stays put while those edges move, so its depth changes by that edge's shift.", "The formation energies and levels are from single points in our DFT code with r²SCAN, at the same k-point, on the structures that VASP relaxed: the perfect cell's and the defect's at charges of +1, 0 and −1. The elements' energies are our DFT code's too, as the chemical potentials are. The structures, the spins, the orbitals that decide which states count and the relaxation that follows a capture are VASP's. So are r²SCAN's own gap and band edges above, and the energy by which the perfect crystal traps a carrier, which therefore compares only roughly with the energies here.", "At a charge of +1, it has 7 F at 1.89 to 2.06 Å, where Zr had 7 F at 1.97 to 2.18 Å. At a charge of 0, with one unpaired electron and 88% of the atoms' spin on one Ta, it has 7 F at 1.93 to 2.12 Å, where Zr had 7 F at 1.97 to 2.18 Å. At a charge of −1, with two unpaired electrons and 75% of the atoms' spin on one Ta, it has 7 F at 2.01 to 2.17 Å, where Zr had 7 F at 1.97 to 2.18 Å.", "These energies put the crystal 14 meV per atom above its competing phases of other formulas, which is within the functional's error, so it is taken as level with them, which narrows the chemical potentials' range or fixes them.", "Where a closed shell's last filled and first empty orbitals lay close in energy and were at least partly localised, our DFT code relaxed it in r²SCAN both without spin and as a triplet. For the charge of −1, where they lay 0.04 eV apart, the triplet was then relaxed in VASP too, and there it lies 0.43 eV lower than the closed shell, and so takes its place. No state with opposed spins and no net moment was sought.", "At a charge of 0 the defect can capture a hole from the valence-band top, which frees 6.48 eV. The atoms then move, by 4.0 amu^½ Å in mass-weighted distance, and give 1.52 eV to phonons, so the emission peaks at 4.97 eV. Of that relaxation, 0.60 eV is the correction for the cell's size, mostly for the ions' polarisation beyond it. The motion and its forces are only those within the cell. By the forces that set off that motion, the phonons' mean energy is 66 meV, and so the Huang–Rhys factor is 23. That makes the band 0.75 eV wide at half its height in the cold, and 0.81 eV at 300 K. The two states' parabolas cross 4.1 eV up, which is the classical barrier to capture without light. Any error in HSE06's gap passes into these energies. Stiff modes rule the phonons' mean energy, so the Huang–Rhys factor is a lower bound. This isn't the light of a transition within Ta's own d or f shells, which wasn't calculated. The hole is taken from its band's edge, though by this method it first traps itself in this crystal, by 2.28 eV, which would lower the zero-phonon line by as much. In our tests in GaN, this method's emission peaks were 0.15 to 0.9 eV too low.", "F₂ is taken as no richer than at 1000 K and 1 bar, and all else is at 0 K. With the Fermi level less than 5.56 eV above the valence-band top its energy is below zero, so it would form until it had pushed the Fermi level back.", "The level (0/−1) lies inside r²SCAN's own conduction band, and would leave the gap if it moved with that edge to HSE06's. By this method, the last electron at a charge of −1 is bound hardly more deeply, if at all, than one that traps itself in the perfect crystal, which gains 1.10 eV with its self-interaction avoided. So it may belong or pass to the host, and that charge may not be stable. Each charge's spin was chosen at a k-point that splits degenerate levels, and in PBEsol unless another came close there or a triplet was run as above, so a higher one may be the true one. Only the nearest neighbours are listed, so longer bonds may be left out. HSE06 often makes so wide a gap too narrow, by a few tenths of an eV or, in the widest, by over 2 eV, so levels may lie further from one edge or both than is given, and one just inside the true gap may be missed. The edges' error also passes into the formation energies of charged states, and of those with a shallow or localised carrier."]}, "run_times": {"this_property": ["Our DFT code, r²SCAN single point (26 atoms, 24 k-points): 19 s on 4 vCPUs (AMD EPYC).", "Our DFT code, HSE06 single point with band energies (26 atoms, 12 k-points, bands at 2 k-points): 95 s on 16 vCPUs (AMD EPYC).", "Our DFT code, r²SCAN single point with band energies (26 atoms, 60 k-points, bands at 4 k-points): 10 s on 16 vCPUs (AMD EPYC).", "Our DFT code, r²SCAN DFPT Γ-point phonons, permittivity and Born charges with their ground state (26 atoms, 24 k-points, further k-points of its own for the field's response): 78 s on 16 vCPUs (AMD EPYC).", "pydefect, finite-size charge corrections, 14 runs: 2 to 3 s each on 4 vCPUs, summing to 32 s.", "Our DFT code, r²SCAN relaxation of a supercell's atoms, to compare its spins, 2 runs (78 atoms, 1 k-point): 2.4 min (3 steps) and 16 min (spin-polarised, 8 steps) on 4 vCPUs (Intel Xeon).", "Our DFT code, r²SCAN single point, 4 runs (78 atoms, 1 k-point): from 17 s to 2.6 min (spin-polarised) on 4 vCPUs (Intel Xeon), summing to 4.9 min.", "Its runs, timed or not, include those on the perfect crystal, and any on an element, but not those behind its hull of competing phases."]}}